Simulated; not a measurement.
{"formula": "AgRhO2", "space_group": "R-3m", "property": "elastic stiffness", "method": {"name": "r²SCAN, from the stresses under strains of about 1% with the atoms relaxed, at 0 K", "program": "dft", "known_error": "In our tests of r²SCAN on semiconductors and insulators without moments, the bulk modulus was typically 6% from the measured one (167 crystals), and the shear modulus 4%, mostly too high (57)."}, "notes": ["The constants are the independent ones, in Voigt's notation, with x along a and y in the plane of a and b.", "The first three moduli are a polycrystal's, as Hill's means of Reuss's and Voigt's bounds, and they give the sound speeds and the Debye temperature. The hydrostatic bulk modulus is a single crystal's, in the limit of zero pressure. The minimum conductivity is Cahill's estimate of what vibrations alone would carry in the same solid fully disordered, at high temperature, and isn't the crystal's.", "An elastically stable crystal can still have unstable vibrations.", "The remaining notes are on the crystal's structure and ground state.", "r²SCAN puts Cu's and Ag's filled d levels too high, so such a compound's gap is typically 0.8 to 1.5 eV too narrow, and can close."], "caution": "Some of these results are doubtful; see the notes after them.", "values": {"bulk_modulus_GPa": 164, "shear_modulus_GPa": 39.2, "young_modulus_GPa": 109, "poisson_ratio": 0.39, "elastically_stable": true, "elastic_constants_GPa": {"C11": 234, "C12": 99.9, "C13": 125, "C33": 343, "C44": 15.1, "C14": -4.0}, "density_g_per_cm3": 7.91, "hydrostatic_bulk_modulus_GPa": 160, "bulk_modulus_bounds_GPa": [160, 168], "shear_modulus_bounds_GPa": [28.3, 50.1], "universal_anisotropy_index": 3.9, "bulk_over_shear_modulus": 4.19, "young_moduli_along_x_y_z_GPa": [171, 171, 249], "linear_compressibilities_along_x_y_z_per_TPa": [2.62, 2.62, 1.0], "longitudinal_sound_speed_km_per_s": 5.23, "transverse_sound_speed_km_per_s": 2.23, "mean_sound_speed_km_per_s": 2.52, "debye_temperature_K": 321, "minimum_lattice_thermal_conductivity_W_per_m_K": 0.99}, "structure": {"cell": {"a": 3.075, "c": 18.684}, "sites": [["Ag", "3a", 0, 0, 0], ["Rh", "3b", 0, 0, 0.5], ["O", "6c", 0, 0, 0.1126]], "relaxed_in": "r²SCAN", "starting_structure": "a calculated one from the Materials Project"}, "ground_state": {"method": "r²SCAN", "program": "dft", "energy_above_hull_meV_per_atom": 0, "magnetic_order": "none"}, "notes_on_the_results": {"notes": ["The crystal is so anisotropic that its polycrystal's shear modulus, and what follows from that, is only a rough guide."]}, "run_times": {"this_property": ["r²SCAN relaxation in a fixed cell for the elastic constants, 4 runs (4 atoms, 1,323 k-points, 3 steps): 8 to 9 s each on 16 vCPUs (AMD EPYC), summing to 35 s."]}}